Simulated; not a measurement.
{"formula": "K3NaMg2Pb2", "space_group": "Pm", "property": "Bader charges", "method": {"name": "r²SCAN, with Bader's analysis of the density", "program": "our DFT code", "known_error": "In our tests on over 100 crystals, our DFT code's and VASP's mean charges of an element differed by 0.01 e in the median, and by about 0.3 e at most, in perchlorates, where our DFT code's match a calculation with all the electrons."}, "notes": ["A Bader charge is not an oxidation state: in a salt it's usually smaller, and in an alloy it also counts how the atoms share the space.", "Our own script averages the atoms' charges, and gives any maximum of the density on a bond between two like atoms of a non-metal or metalloid to those atoms.", "Electrons between the atoms, as in an electride, count as an atom's unless the density has a maximum there.", "The values leave out spin–orbit coupling."], "caution": "The crystal's structure or ground state is in some doubt; see the notes after the results.", "values": {"mean_charges_e": {"K": 0.72, "Na": 0.77, "Mg": 0.99, "Pb": -2.46}, "mean_basin_volumes_Å3": {"K": 26.5, "Na": 14.9, "Mg": 21.3, "Pb": 83.5}}, "structure": {"cell": {"a": 6.948, "b": 6.396, "c": 6.987, "beta": 101.74}, "sites": [["K", "1a", 0, 0, 0], ["K", "1a", 0.3585, 0, 0.6695], ["K", "1b", 0.0767, 0.5, 0.3922], ["Na", "1b", 0.7023, 0.5, 0.7176], ["Mg", "2c", 0.5473, 0.25, 0.2043], ["Pb", "1a", 0.8104, 0, 0.4734], ["Pb", "1b", 0.2944, 0.5, 0.9268]], "relaxed_in": "r²SCAN", "starting_structure": "a calculated one from the Open Quantum Materials Database"}, "ground_state": {"method": "r²SCAN", "program": "our DFT code", "energy_above_hull_meV_per_atom": 31, "magnetic_order": "none"}, "notes_on_the_results": {"notes": ["The remaining notes are on the crystal's structure and ground state.", "The ground state's bands, in r²SCAN, touch or overlap only slightly, and that functional can close a real gap."]}, "run_times": {"this_property": ["Our DFT code, r²SCAN single point with Bader charges (8 atoms, 288 k-points): 23 s on 16 vCPUs (Intel Xeon)."]}}